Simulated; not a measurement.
{"formula": "La2Ni3RuGe4", "space_group": "P-4m2", "property": "Bader charges", "method": {"name": "r²SCAN, with Bader's analysis of the density", "program": "our DFT code", "known_error": "In our tests on over 100 crystals, our DFT code's and VASP's mean charges of an element differed by 0.01 e in the median, and by about 0.3 e at most, in perchlorates, where our DFT code's match a calculation with all the electrons."}, "notes": ["Sites are numbered by element in the order of the structure's list, and are given only where an element's atoms differ by 0.05 e or more.", "A Bader charge is not an oxidation state: in a salt it's usually smaller, and in an alloy it also counts how the atoms share the space.", "Our own script averages the atoms' charges, and gives any maximum of the density on a bond between two like atoms of a non-metal or metalloid to those atoms.", "Electrons between the atoms, as in an electride, count as an atom's unless the density has a maximum there."], "values": {"mean_charges_e": {"La": 1.54, "Ni": -0.43, "Ru": -0.58, "Ge": -0.31}, "charges_of_unlike_sites_e": {"Ni1": -0.24, "Ni2": -0.52, "Ge1": -0.27, "Ge2": -0.26, "Ge3": -0.35}, "mean_basin_volumes_Å3": {"La": 20.4, "Ni": 14.6, "Ru": 19.2, "Ge": 17.4}}, "structure": {"cell": {"a": 4.168, "c": 9.988}, "sites": [["La", "2g", 0, 0.5, 0.2584], ["Ni", "1a", 0, 0, 0], ["Ni", "2g", 0, 0.5, 0.6221], ["Ru", "1b", 0.5, 0.5, 0], ["Ge", "1c", 0.5, 0.5, 0.5], ["Ge", "1d", 0, 0, 0.5], ["Ge", "2g", 0, 0.5, 0.8691]], "relaxed_in": "r²SCAN", "starting_structure": "a calculated one from the Alexandria database"}, "ground_state": {"method": "r²SCAN", "program": "our DFT code", "energy_above_hull_meV_per_atom": 5, "magnetic_order": "none"}, "run_times": {"this_property": ["Our DFT code, r²SCAN single point with Bader charges (10 atoms, 486 k-points): 53 s on 4 vCPUs (AMD EPYC)."]}}